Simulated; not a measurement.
{"formula": "Ru2TaAl", "space_group": "Fm-3m", "property": "Bader charges", "method": {"name": "r²SCAN, with Bader's analysis of the density", "program": "our DFT code", "known_error": "In our tests on over 100 crystals, our DFT code's and VASP's mean charges of an element differed by 0.01 e in the median, and by about 0.3 e at most, in perchlorates, where our DFT code's match a calculation with all the electrons."}, "notes": ["A Bader charge is not an oxidation state: in a salt it's usually smaller, and in an alloy it also counts how the atoms share the space.", "Our own script averages the atoms' charges, and gives any maximum of the density on a bond between two like atoms of a non-metal or metalloid to those atoms.", "Electrons between the atoms, as in an electride, count as an atom's unless the density has a maximum there.", "The values leave out spin–orbit coupling."], "caution": "The crystal's structure or ground state is in some doubt; see the notes after the results.", "structure": {"cell": {"a": 6.147}, "sites": [["Ru", "8c", 0.25, 0.25, 0.25], ["Ta", "4a", 0, 0, 0], ["Al", "4b", 0.5, 0.5, 0.5]], "relaxed_in": "r²SCAN", "starting_structure": "a calculated one from the Open Quantum Materials Database"}, "values": {"mean_charges_e": {"Ru": -1.64, "Ta": 1.41, "Al": 1.88}, "mean_basin_volumes_Å3": {"Ru": 19.9, "Ta": 12.5, "Al": 5.8}}, "ground_state": {"method": "r²SCAN", "program": "our DFT code", "energy_above_hull_meV_per_atom": 0, "magnetic_order": "none"}, "notes_on_the_results": {"notes": ["The remaining notes are on the crystal's structure and ground state.", "The ground state's bands, in r²SCAN, touch or overlap only slightly, and that functional can close a real gap."]}, "run_times": {"this_property": ["Our DFT code, r²SCAN single point with Bader charges (4 atoms, 15×15×15 k-mesh): 14 s on 4 vCPUs (AMD EPYC)."]}}